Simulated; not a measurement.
{"property": "capture of carriers at a defect's level", "host": "α-quartz SiO₂", "formula": "SiO2", "space_group": "P3_221", "defect": "P on a site of Si next to an interstitial H", "symbol": "P_Si–H_i", "level": "(-1/-2)", "method": "Every value is calculated by DFT, and not measured, in our plane-wave PAW DFT code. Each is under its method's name: the screened hybrid HSE06; DD-r²SCAN, which is r²SCAN with a share of 1/ε∞ = 0.417 of unscreened exact exchange; the middle-range hybrid HISS; or plain r²SCAN, whose gap is too narrow. The cell has 144 sites, on r²SCAN's lattice, with one mean-value k-point and smooth cutoffs centred on 510 eV (HSE06 and HISS) and 540 eV (DD-r²SCAN and r²SCAN). Each charge's start came from a search of many sites, shapes and spins in r²SCAN and HSE06, on an earlier build. HSE06 relaxed those starts. To find two states that a downhill path joins, one charge's structure is then given the other charge and relaxed. Each method relaxed both states at those spins, and followed each along the line through the minima, with closed shells kept unpolarised. Lower electronic states were searched for at both minima's structures, and not at the other points. The points take a looser SCF tolerance than the default, which moved a test's energy by under 0.2 meV. Where the carrier leaves its orbital on the defect, the difference of the two curves is extended as a straight line. Levels have Kumagai and Oba's correction (Phys. Rev. B 89, 195205), and count from that method's own band edges. The ions beyond the cell are added, as a second vibration that a point charge displaces, to the relaxation energies, Huang–Rhys factors, light, barriers and cross-sections. Cross-sections follow Alkauskas, Yan and Van de Walle (Phys. Rev. B 90, 075202), on each method's anharmonic curves. All take HSE06's electron–phonon coupling with the bands within 26 meV of the edge, uncorrected for the cell's charge, and a point charge's Sommerfeld factor at HSE06's harmonic mean mass. That analysis is by our own code. There is no spin–orbit coupling, dispersion term, vibrational entropy or narrowing of the gap by vibrations.", "lab_check": {"result": "This kind missed most of the marks that were set before it was compared with measurements. Only its levels passed. The figures are HSE06's, mostly for Si, Ge and GaN, and no gate oxide or silicon nitride was checked.", "levels": "Passed in HSE06 and DD-r²SCAN, and missed in the other two. 55 of 57 were found, and missed by 0.13 eV on average (10% of the gap), and by up to 0.67. DD-r²SCAN's missed by 0.13, HISS's by 0.18 and r²SCAN's by 0.28. Differences within a host missed by 0.14 eV, which is 90% of their mean size, though those over 0.2 eV had the right sign in 93% of pairs. The only three in oxides (Ga₂O₃ and ZnO) were all about 0.4 eV too shallow (34 to 71% of their depth). HSE06's gaps of GaN and AlN are 8% too narrow, and the other hybrids' 5 to 16% too wide. Oxides' gaps may be further off.", "relaxation_energies": "Missed. 20 were too large by 0.17 eV on average (53% of the measured mean), as an offset and not a factor, and the other hybrids' were larger still. In GaN about 0.07 eV of that comes from how the measured ones are defined. Changes within a host were good to 28%, and those over 0.1 eV had the right sign in 96% of pairs. Ten phonon energies were 37% too low, largely as they leave out the ions beyond the cell.", "light": "Missed. All 16 energies were too low, by 0.45 eV on average (17%; DD-r²SCAN's missed by 12% and HISS's by 11%) and by up to 1.3 in ZnO, though changes over 0.2 eV within a host all had the right sign. Ten widths in GaN were within 11% on average, but their order was unreliable.", "cross_sections": "Missed badly. 30 of 44 got a value. The 16 that release under three times their relaxation energy were off by a median factor of 10, and by up to 10⁵. The other 14 were off by a median factor of about 6,000, and by up to 10¹⁰ or more, nearly all too low, as were all 7 at attractive centres.", "barriers": "Missed. The cross-sections' own had a value for only 11, which missed by 0.02 eV on average, or as much as their size. Of the 16 classical barriers on the curves, 8 were under 0.1 eV, and the rest were 0.12 to 2.3 eV. So a high barrier or a small cross-section here doesn't show that the real capture is slow."}, "known_error": "A random sample, of 69 levels of 25 defects, was repeated in HSE06 in a cell about twice as large, at one k-point. In gaps over 2 eV the levels moved by 0.3% of the gap on average, the relaxation energies by 1.5% of their mean and the barriers by 5% of theirs. In narrower gaps those were 1.3%, 7% and 27%, the last mostly in a few cases. Cross-sections typically moved under twofold, but at worst by over 10⁵ (in Ge). By the later, fuller set of those repeats, about one in nine distances between the minima, and one in seven Huang–Rhys factors, moved by 10% or more. Searching 26 crossings in all coordinates changed their barriers by about 20% of their mean, and lowered 5 by over 0.1 eV. In a small cell, VASP's HSE06 repeated 172 sums of the two relaxation energies to 0.3% of their mean in the wider gaps, and to 0.5% in the narrower. In one more it ended in another electronic state, and was 55% higher. A barrier that rests on an extended curve is rough. Searching 61 defects again, with three times the random moves, found a lower state at 7 of their 183 stable charges (4%).", "definitions": "Q is the mass-weighted distance along the straight line from the higher charge's minimum (x = 0) to the lower's (x = 1). A charge's relaxation energy is its energy at the other's structure above its own minimum. Its phonon energy is from the cell's curvature along Q about that minimum, and its Huang–Rhys factor counts the phonons in its relaxation. A barrier on the curves is the least classical energy at which the two states meet, with the carrier at its band's edge. Tunnelling or a crossing off the line can make a real activation energy far lower, and a repulsive centre's field adds to it. Marcus's is (released − λ)²/4λ, for the mean relaxation energy λ, where the two are within twofold. A capture is inverted if it releases more than the final charge's relaxation energy. Light's energies are vertical ones, between the level and that band's edge. They're given where they lie in the gap and both charges keep the carrier on the defect, and don't show that it glows. A width is at half height, for a Gaussian. It takes one vibration along the line for all those in the cell, and so is narrower than they would give wherever soft and stiff ones both take part. A cross-section is for direct capture by many phonons alone, into one final structure, and is the coefficient over √(3kT/m), with the density-of-states mass. It leaves out capture through excited or hydrogen-like states, other vibrations, Auger capture and light, so a real one can be far larger. The carrier is taken to be in its band, though many oxides trap holes by themselves. A host's atom between the sites, with an empty site beside it, has sometimes just swung aside by about 1 Å, with its bonds whole. A small v is a vacancy.", "notes_with_values_in_HSE06_unless_they_name_another_method": ["Some of these results are doubtful; see the notes after them."], "band_gap_eV": {"HSE06": 7.82, "DD-r²SCAN": 10.58, "HISS": 8.97, "r²SCAN": 6.61}, "level_above_valence_band_eV": {"HSE06": 7.44, "DD-r²SCAN": 9.49, "HISS": 8.36, "r²SCAN": 6.55}, "distance_between_the_minima_u½Å": {"HSE06": 6.06, "DD-r²SCAN": 6.72, "HISS": 6.54, "r²SCAN": 5.87}, "longest_move_of_an_atom_Å": {"HSE06": 0.81, "DD-r²SCAN": 0.85, "HISS": 0.85, "r²SCAN": 0.78}, "part_of_each_relaxation_energy_from_ions_beyond_the_cell_eV": 0.33, "states": [{"charge": -1, "net_spin_μB": 1, "structure_in_HSE06": "One P lies 0.46 Å from a 4-fold site of Si, with 1 H at 1.44 Å and 4 O at 1.67 to 1.77 Å. One H lies between the sites, with 1 P at 1.44 Å and 5 O at 2.21 to 2.59 Å. Those two atoms are 1.44 Å apart.", "relaxation_energy_eV": {"HSE06": 2.49, "DD-r²SCAN": 2.81, "HISS": 2.76, "r²SCAN": 2.36}, "phonon_energy_meV": {"HSE06": 37, "DD-r²SCAN": 39, "HISS": 38, "r²SCAN": 36}, "Huang_Rhys_factor": {"HSE06": 61.0, "DD-r²SCAN": 67.0, "HISS": 66.0, "r²SCAN": 60.0}}, {"charge": -2, "net_spin_μB": 0, "structure_in_HSE06": "One P lies 0.60 Å from a 4-fold site of Si, with 1 H at 1.43 Å and 3 O at 1.69 to 1.92 Å. One H lies between the sites, with 1 P at 1.43 Å, 5 O at 2.27 to 2.54 Å and 1 Si at 2.67 Å. Those two atoms are 1.43 Å apart.", "relaxation_is_a_rough_one_from_an_extended_curve_in": "r²SCAN", "relaxation_energy_eV": {"HSE06": 2.12, "DD-r²SCAN": 2.47, "HISS": 2.41, "r²SCAN": 1.93}, "phonon_energy_meV": {"HSE06": 22, "DD-r²SCAN": 21, "HISS": 22, "r²SCAN": 22}, "Huang_Rhys_factor": {"HSE06": 85.0, "DD-r²SCAN": 100.0, "HISS": 99.0, "r²SCAN": 76.0}}], "electron_capture": {"reaction": "P_Si–H_i(-1) + e⁻ → P_Si–H_i(-2)", "centre": "repulsive", "energy_released_eV": {"HSE06": 0.38, "DD-r²SCAN": 1.09, "HISS": 0.61, "r²SCAN": 0.06}, "Marcus's_barrier_eV": {"HSE06": 0.4, "DD-r²SCAN": 0.23, "HISS": 0.38, "r²SCAN": 0.51}, "absorbed_light_that_frees_the_carrier_eV": {"HSE06": 2.87, "DD-r²SCAN": 3.9, "HISS": 3.37, "r²SCAN": 2.42}, "doubts_on_the_cross_section": "A point charge overstates the repulsion of so heavy or weakly screened a carrier.", "direct_multiphonon_cross_section_at_300_K_cm²": {"HSE06": "under 1e-24", "DD-r²SCAN": 1.7e-24, "HISS": "under 1e-24", "r²SCAN": "under 1e-24"}, "in_HSE06": {"coupling_eV_per_u½Å": 0.013, "coupling_taken_at": "P_Si–H_i(-2)", "Sommerfeld_factor_at_300_K": 3.5e-05}}, "hole_capture": {"reaction": "P_Si–H_i(-2) + h⁺ → P_Si–H_i(-1)", "centre": "attractive", "energy_released_eV": {"HSE06": 7.44, "DD-r²SCAN": 9.49, "HISS": 8.36, "r²SCAN": 6.55}, "barrier_rests_on_an_extended_curve_in": "r²SCAN", "barrier_on_the_curves_eV": {"HSE06": "over 2.5", "DD-r²SCAN": "over 2.5", "HISS": "over 2.5", "r²SCAN": "over 2.5"}, "Marcus's_barrier_eV": {"HSE06": "over 2.5", "DD-r²SCAN": "over 2.5", "HISS": "over 2.5", "r²SCAN": 2.27}, "emitted_light_eV": {"HSE06": 4.95, "DD-r²SCAN": 6.68, "HISS": 5.6, "r²SCAN": 4.19}, "its_width_at_0_K_eV": {"HSE06": 0.61, "DD-r²SCAN": 0.61, "HISS": 0.61, "r²SCAN": 0.6}, "doubts_on_the_cross_section": "An attractive centre often captures much faster through its hydrogen-like states.", "direct_multiphonon_cross_section_at_300_K_cm²": {"HSE06": "under 1e-24", "DD-r²SCAN": "under 1e-24", "HISS": "under 1e-24", "r²SCAN": "under 1e-24"}, "in_HSE06": {"coupling_eV_per_u½Å": 0.0081, "coupling_taken_at": "P_Si–H_i(-2)", "Sommerfeld_factor_at_300_K": 130.0}}, "agreement_between_methods": {"the_level_lies": {"in the gap's upper half": "HSE06, DD-r²SCAN, HISS and r²SCAN"}, "the_lower_barrier_on_the_curves_is": {"the electron's": "HSE06, DD-r²SCAN, HISS and r²SCAN"}, "the_electron's_capture_is": {"not inverted": "HSE06, DD-r²SCAN, HISS and r²SCAN"}, "the_hole's_capture_is": {"inverted": "HSE06, DD-r²SCAN, HISS and r²SCAN"}, "range_of_λ_among_the_hybrids_as_percent_of_its_mean": 13}, "atoms_in_HSE06": {"orbital_that_takes_the_carrier": "By Löwdin's projections at x = 0.43 and one k-point, which can make like atoms differ, it has 56% on P1 (mostly p), 13% on O4 (mostly p), 10% on O3 (mostly p), 6% on O2 (mostly p) and 5% on H1 (mostly s), and 0% on the half of the atoms that is furthest from the defect.", "bonds_and_near_distances_that_change_most_Å_from_-1_to_-2": ["O4–P1 1.769 → 2.649", "P1–O3 1.730 → 1.923", "O2–P1 1.722 → 1.807", "O4–Si1 1.584 → 1.537", "Si1–O6 1.630 → 1.672", "O5–Si1 1.623 → 1.659"], "columns": "atom | place at x = 0, in Å from the defect's middle | move to x = 1, in Å | moments at x = 0 and 1, in μB | Bader charges likewise", "nearest_atoms": ["P1 | -0.12 0.67 -0.23 | -0.05 -0.14 0.02 | 0.51 0.00 | 2.88 2.10", "H1 | 0.12 -0.67 0.23 | 0.05 -0.13 -0.05 | 0.08 0.00 | -0.55 -0.59", "O1 | 1.38 1.20 0.31 | -0.09 0.00 0.02 | 0.01 0.00 | -1.62 -1.61", "O2 | 0.49 0.25 -1.79 | 0.09 -0.04 -0.04 | 0.07 0.00 | -1.61 -1.60", "O3 | -0.83 1.01 1.30 | 0.02 -0.33 0.29 | 0.09 0.00 | -1.61 -1.57", "O4 | -0.44 2.31 -0.80 | 0.01 0.81 0.07 | 0.10 0.00 | -1.59 -1.59", "Si1 | -1.28 2.96 -1.98 | -0.05 0.28 0.01 | 0.02 0.00 | 3.34 3.30", "O5 | -2.27 1.93 -2.74 | 0.04 0.08 0.14 | 0.00 0.00 | -1.68 -1.68", "O6 | -2.25 4.15 -1.41 | -0.21 0.28 -0.24 | 0.00 0.00 | -1.68 -1.68"]}, "curves_in_HSE06": {"columns": "x | Q in u½Å | the cell's energy in eV above its own minimum, of P_Si–H_i(-1) | of P_Si–H_i(-2). Brackets mark a point that the curve leaves out, as one charge's electrons are changing their state there or before it, and a dash one that wasn't obtained.", "points": ["-0.48 | -2.91 | 2.661 | (4.617)", "-0.38 | -2.33 | 1.456 | (3.523)", "-0.28 | -1.69 | 0.644 | (2.763)", "-0.19 | -1.12 | 0.245 | (2.334)", "0.00 | 0.00 | 0.000 | 1.787", "0.14 | 0.87 | 0.092 | 1.415", "0.29 | 1.73 | 0.310 | 1.021", "0.43 | 2.60 | 0.604 | 0.659", "0.57 | 3.46 | 0.945 | 0.370", "0.71 | 4.33 | 1.321 | 0.164", "0.86 | 5.20 | 1.726 | 0.041", "1.00 | 6.06 | 2.160 | 0.000", "1.26 | 7.66 | 3.056 | 0.149", "1.52 | 9.24 | 4.129 | 0.627", "1.76 | 10.69 | 5.359 | 1.434", "2.00 | 12.10 | 6.831 | 2.636"]}, "host_crystal": {"primitive_cell_Å": ["4.9192 0.0000 0.0000", "-2.4596 4.2602 0.0000", "0.0000 0.0000 5.4160"], "supercell_matrix": [[-2, 1, 0], [-2, -3, 0], [2, 1, 2]], "nearest_image_Å": 13, "means_over_directions_in_r²SCAN": {"optical_permittivity": 2.4, "static_permittivity": 4.5, "mean_longitudinal_optical_phonon_meV": 124}, "masses_of_one_band_and_valley_in_HSE06": {"electron": {"density_of_states": 0.49, "harmonic_mean": 0.49}, "hole": {"density_of_states": 4.2, "harmonic_mean": 3.0}}}, "notes_on_the_results": {"notes_with_values_in_HSE06_unless_they_name_another_method": ["P_Si–H_i(-1) is never the lowest charge (a negative U), by at least 0.27 eV: 0 and -2 are equal at 7.09 eV from the valence band's edge.", "This P_Si–H_i(-2) lies 0.63 eV above the lowest that was found at that charge, and so is metastable. The level between the two charges' lowest states is at 6.82 eV from the valence band's edge.", "At the other charge's structure P_Si–H_i(-2) has a lower electronic state than the one whose values are given: by 0.17 eV in HSE06 (net spin 0 μB), 0.30 eV in DD-r²SCAN (net spin 0 μB) and 0.20 eV in HISS (net spin 0 μB).", "In the search for starts this pair at -2 lay above its separated parts at every Fermi level, so there it isn't bound, and would last only while they can't move.", "In HSE06, DD-r²SCAN, HISS and r²SCAN an atom moves by over 0.6 Å, so one straight vibration describes the change only roughly.", "A level that involves a strongly relaxed state can depend on the cell. "]}, "run_times": ["HSE06 relaxation and search for lower electronic states in our DFT code, 4 runs (145 atoms): 19 to 24 s each on one H100.", "HSE06 in our DFT code: both charges' relaxations, the points of both curves, and the searches for lower electronic states (145 atoms): 157 s on one H100.", "HSE06 relaxation of the perfect supercell, and band edges in the primitive cell, in our DFT code (144 atoms): 15 s on one H200.", "HSE06 electron–phonon couplings with the band edges in our DFT code (145 atoms): 54 s on one H100.", "DD-r²SCAN in our DFT code: both charges' relaxations, the points of both curves, and the searches for lower electronic states (145 atoms): 246 s on one H100.", "DD-r²SCAN relaxation of the perfect supercell, and band edges in the primitive cell, in our DFT code (144 atoms): 14 s on one H200.", "HISS in our DFT code: both charges' relaxations, the points of both curves, and the searches for lower electronic states (145 atoms): 226 s on one H100.", "HISS relaxation of the perfect supercell, and band edges in the primitive cell, in our DFT code (144 atoms): 24 s on one H200.", "r²SCAN in our DFT code: both charges' relaxations, the points of both curves, and the searches for lower electronic states (145 atoms): 702 s on 32 vCPUs (AMD EPYC 9755).", "r²SCAN relaxation of the perfect supercell, and band edges in the primitive cell, in our DFT code (144 atoms): 10 s on 32 vCPUs (AMD EPYC)."]}